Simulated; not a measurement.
{"formula": "Sc5Pb3", "space_group": "P6_3/mcm", "property": "magnetic order and moments", "units": {"net spin moment": "μB per formula unit"}, "notes": ["The measured volume is a single paper's, mostly at room temperature, and other papers' can differ from it by 1 or 2%.", "A ground state's magnetic order is among collinear orders.", "A ground state's net spin moment is of the spins alone.", "A hybrid's magnetic order is among a few collinear orders from r²SCAN's search.", "The starting structure is a measured one from the Crystallography Open Database, with 16 atoms in the primitive cell.", "Each ground state has the lowest of a few collinear magnetic orders, which needn't be the real crystal's.", "A method without structure_from relaxed the crystal itself. Its time sums all of its runs on this crystal, with any search of magnetic orders. A method with structure_from starts from that ground state, whose runs its time leaves out, and so does one with relaxed_again_from, which then relaxes the crystal by its own method. Runs on elements and free atoms, which many crystals share, are mostly left out too. Machines differ, so like runs' times can differ severalfold. K-points are counted before symmetry."], "calculated": {"the local density approximation": [{"method": "LDA", "program": "our DFT code", "values": {"magnetic order": "none", "net spin moment": 0.0}, "volume_above_measured_percent": -4.8, "vCPU_hours": 0.87, "longest_run": "Our DFT code, LDA single point (32 atoms, 108 k-points, spin-polarised, light settings): 1.8 min on 16 vCPUs (Intel Xeon)"}], "GGAs": [{"method": "AM05", "program": "VASP 6.6.1", "values": {"magnetic order": "none", "net spin moment": 0.0}, "volume_above_measured_percent": -1.1}, {"method": "BLYP", "program": "our DFT code", "values": {"magnetic order": "none", "net spin moment": 0.0}, "volume_above_measured_percent": 7.1, "vCPU_hours": 0.65, "longest_run": "Our DFT code, BLYP single point (32 atoms, 48 k-points, spin-polarised, light settings): 52 s on 16 vCPUs (Intel Xeon)"}, {"method": "PBE", "program": "VASP 6.6.1", "values": {"magnetic order": "none", "net spin moment": 0.0}, "volume_above_measured_percent": 2.9}, {"method": "PBE", "program": "our DFT code", "values": {"magnetic order": "none", "net spin moment": 0.0}, "volume_above_measured_percent": 2.9, "vCPU_hours": 0.63, "longest_run": "Our DFT code, PBE single point (32 atoms, 48 k-points, spin-polarised, light settings): 66 s on 16 vCPUs (AMD EPYC)"}, {"method": "PBEsol", "program": "our DFT code", "values": {"magnetic order": "none", "net spin moment": 0.0}, "volume_above_measured_percent": -1.4, "vCPU_hours": 1.1, "longest_run": "Our DFT code, PBEsol single point (32 atoms, 108 k-points, spin-polarised, light settings): 2.1 min on 16 vCPUs (AMD EPYC)"}, {"method": "PBEsol", "program": "VASP 6.6.1", "values": {"magnetic order": "none", "net spin moment": 0.0}, "volume_above_measured_percent": -1.4}, {"method": "revPBE", "program": "our DFT code", "values": {"magnetic order": "none", "net spin moment": 0.0}, "volume_above_measured_percent": 5.3, "vCPU_hours": 0.53, "longest_run": "Our DFT code, revPBE single point (16 atoms, 96 k-points, spin-polarised, light settings): 40 s on 4 vCPUs (AMD EPYC)"}, {"method": "RPBE", "program": "our DFT code", "values": {"magnetic order": "none", "net spin moment": 0.0}, "volume_above_measured_percent": 6.2, "vCPU_hours": 0.54, "longest_run": "Our DFT code, RPBE single point (16 atoms, 288 k-points): 43 s on 4 vCPUs (Intel Xeon)"}], "GGAs with dispersion forces": [{"method": "BEEF-vdW", "program": "VASP 6.6.1", "values": {"magnetic order": "none", "net spin moment": 0.0}, "volume_above_measured_percent": 3.9}, {"method": "optB86b-vdW", "program": "VASP 6.6.1", "values": {"magnetic order": "none", "net spin moment": 0.0}, "volume_above_measured_percent": -0.1}, {"method": "optB88-vdW", "program": "VASP 6.6.1", "values": {"magnetic order": "none", "net spin moment": 0.0}, "volume_above_measured_percent": 1.2}, {"method": "PBE+D3", "program": "our DFT code", "values": {"magnetic order": "none", "net spin moment": 0.0}, "volume_above_measured_percent": -1.5, "vCPU_hours": 0.64, "longest_run": "Our DFT code, PBE+D3 single point (32 atoms, 108 k-points, spin-polarised, light settings): 38 s on 16 vCPUs (AMD EPYC)"}, {"method": "rev-vdW-DF2", "program": "VASP 6.6.1", "values": {"magnetic order": "none", "net spin moment": 0.0}, "volume_above_measured_percent": 0.3}, {"method": "revPBE+D3", "program": "our DFT code", "values": {"magnetic order": "none", "net spin moment": 0.0}, "volume_above_measured_percent": -2.9, "vCPU_hours": 0.88, "longest_run": "Our DFT code, revPBE+D3 single point (32 atoms, 75 k-points, spin-polarised, light settings): 87 s on 16 vCPUs (AMD EPYC)"}, {"method": "rVV10", "program": "VASP 6.6.1", "values": {"magnetic order": "none", "net spin moment": 0.0}, "volume_above_measured_percent": 3.7}, {"method": "vdW-DF-cx", "program": "VASP 6.6.1", "values": {"magnetic order": "none", "net spin moment": 0.0}, "volume_above_measured_percent": -1.1}, {"method": "vdW-DF2", "program": "VASP 6.6.1", "values": {"magnetic order": "none", "net spin moment": 0.0}, "volume_above_measured_percent": 8.9}, {"method": "vdW-DF3-opt2", "program": "VASP 6.6.1", "values": {"magnetic order": "none", "net spin moment": 0.0}, "volume_above_measured_percent": -0.2}], "meta-GGAs": [{"method": "LAK", "program": "VASP 6.6.1", "values": {"magnetic order": "none", "net spin moment": 0.0}, "volume_above_measured_percent": 5.4}, {"method": "MS2", "program": "VASP 6.6.1", "values": {"magnetic order": "none", "net spin moment": 0.0}, "volume_above_measured_percent": 0.1}, {"method": "revTPSS", "program": "VASP 6.6.1", "values": {"magnetic order": "none", "net spin moment": 0.0}, "volume_above_measured_percent": -0.1}, {"method": "r²SCAN", "program": "our DFT code", "qualified_as": {"magnetic order": "undecided"}, "values": {"magnetic order": "ferromagnetic", "net spin moment": 0.48}, "volume_above_measured_percent": 1.5, "vCPU_hours": 1.5, "H100_GPU_hours": 0.0011, "longest_run": "Our DFT code, r²SCAN single point (16 atoms, 96 k-points, spin-polarised, light settings): 2.0 min on 4 vCPUs (Intel Xeon 6975P-C)"}, {"method": "r²SCAN", "program": "VASP 6.6.1", "qualified_as": {"magnetic order": "undecided"}, "values": {"magnetic order": "ferromagnetic", "net spin moment": 0.54}, "volume_above_measured_percent": 1.5}, {"method": "r²SCAN+D3", "program": "our DFT code", "qualified_as": {"magnetic order": "undecided"}, "values": {"magnetic order": "ferromagnetic", "net spin moment": 0.38}, "volume_above_measured_percent": -0.5, "vCPU_hours": 1.5, "longest_run": "Our DFT code, r²SCAN+D3 single point with band energies (16 atoms, 288 k-points, bands at 78 k-points, spin-polarised): 87 s on 16 vCPUs (Intel Xeon)"}, {"method": "r²SCAN+D4", "program": "our DFT code", "qualified_as": {"magnetic order": "undecided"}, "values": {"magnetic order": "ferromagnetic", "net spin moment": 0.43}, "volume_above_measured_percent": 0.5, "vCPU_hours": 2.2, "longest_run": "Our DFT code, r²SCAN+D4 single point (32 atoms, 108 k-points, spin-polarised, light settings): 3.0 min on 16 vCPUs (AMD EPYC)"}, {"method": "r²SCAN+rVV10", "program": "our DFT code", "qualified_as": {"magnetic order": "undecided"}, "values": {"magnetic order": "none", "net spin moment": 0.0}, "volume_above_measured_percent": 0.3, "vCPU_hours": 4.7, "longest_run": "Our DFT code, r²SCAN+rVV10 single point (32 atoms, 108 k-points, spin-polarised, light settings): 12 min on 16 vCPUs (Intel Xeon)"}, {"method": "SCAN", "program": "VASP 6.6.1", "values": {"magnetic order": "none", "net spin moment": 0.0}, "volume_above_measured_percent": 0.1}], "hybrid functionals": [{"method": "B3LYP", "program": "our DFT code", "values": {"magnetic order": "none", "net spin moment": 0.0}, "volume_above_measured_percent": 4.0, "vCPU_hours": 5.7, "longest_run": "Our DFT code, B3LYP relaxation (16 atoms, 36 k-points, 4 steps): 4.8 min on 16 vCPUs (AMD EPYC)"}, {"method": "HSE06", "program": "our DFT code", "values": {"magnetic order": "none", "net spin moment": 0.0}, "volume_above_measured_percent": 1.1, "vCPU_hours": 8.3, "longest_run": "Our DFT code, HSE06 single point (16 atoms, 36 k-points, spin-polarised): 9.5 min on 16 vCPUs (Intel Xeon)"}, {"method": "HSE06", "program": "VASP 6.6.1", "qualified_as": {"magnetic order": "undecided"}, "values": {"magnetic order": "ferromagnetic", "net spin moment": 0.41}, "volume_above_measured_percent": 1.1}, {"method": "HSE06+D3", "program": "our DFT code", "values": {"magnetic order": "none", "net spin moment": 0.0}, "volume_above_measured_percent": -4.8, "vCPU_hours": 9.0, "longest_run": "Our DFT code, r²SCAN+rVV10 single point (32 atoms, 108 k-points, spin-polarised, light settings): 12 min on 16 vCPUs (Intel Xeon)"}, {"method": "HSEsol", "program": "our DFT code", "values": {"magnetic order": "none", "net spin moment": 0.0}, "volume_above_measured_percent": -1.8, "vCPU_hours": 4.5, "longest_run": "Our DFT code, HSEsol single point (16 atoms, 36 k-points, spin-polarised): 3.8 min on 16 vCPUs (AMD EPYC)"}, {"method": "PBE0", "program": "our DFT code", "values": {"magnetic order": "none", "net spin moment": 0.0}, "volume_above_measured_percent": 0.8, "vCPU_hours": 6.4, "longest_run": "Our DFT code, PBE0 relaxation (16 atoms, 36 k-points, 4 steps): 8.6 min on 16 vCPUs (Intel Xeon)"}, {"method": "r²SCAN0", "program": "our DFT code", "values": {"magnetic order": "none", "net spin moment": 0.0}, "volume_above_measured_percent": 0.3, "vCPU_hours": 5.9, "longest_run": "Our DFT code, r²SCAN0 single point, with its SCF unconverged (16 atoms, 36 k-points, spin-polarised): 6.0 min on 16 vCPUs (Intel Xeon)"}, {"method": "r²SCANh", "program": "our DFT code", "values": {"magnetic order": "none", "net spin moment": 0.0}, "volume_above_measured_percent": 1.0, "vCPU_hours": 3.9, "longest_run": "Our DFT code, r²SCANh single point (16 atoms, 36 k-points, spin-polarised): 4.2 min on 16 vCPUs (AMD EPYC)"}]}, "without_a_value": [{"methods": ["r²SCAN in ABINIT"], "why": "It gave no result. Our own script stopped ABINIT's run of band energies, because its log had been silent for 30 minutes. But ABINIT logs only the first k-point of such a run, so it was probably still working. That is listed as an error, though the stop was ours."}, {"methods": ["r²SCAN-L in VASP"], "why": "Our set-up doesn't run it."}, {"methods": ["OFR2 in VASP"], "why": "Our set-up doesn't run it."}]}